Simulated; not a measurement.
{"film": "amorphous Ga–Zn oxide (Ga:Zn = 1:1)", "atoms_in_a_cell": {"Ga": 36, "Zn": 36, "O": 90}, "method": "Plane-wave PAW calculations in our DFT code, on periodic amorphous cells of about 72 metal atoms, which a learned potential quenched and r²SCAN relaxed. The other methods are single points there, and the nuclei are at rest. DD-PBE0 has 1/ε∞ of exact exchange, and HISS is a double range-separated hybrid. DD-RSH-CAM has Thomas and Fermi's range here, counting the d shells, which isn't fitted to ε(q) as the published method's is. In the gaps that share is 0.306 and that range 1.29 Å⁻¹, while for ε∞ DD-PBE0's share is 1.11 over r²SCAN's ε∞ of the cell. The structures are from the one k-point (¼, ¼, ¼), and the levels and masses from a 2×2×2 mesh that includes Γ. Permittivities are by perturbation theory, with the field on a shifted 2×2×2 mesh. The middle of the smooth cutoff is at 540 eV, or 510 in the hybrids and 570 in TASK, and the ageing's trials were at 330.", "film's_making": "The film is modelled by 8 cubic, periodic and stoichiometric cells of 162 atoms, with no surface and no hydrogen of their own. A learned potential cooled each from a melt, at 10 K/ps from 1,900 to 700 K, at no pressure. r²SCAN relaxed the cells to zero pressure, though a cube keeps a shear stress of about 1 GPa, and aged them: it put a vacancy (neutral, and +2) or a proton at each O, or a hydride beside each metal atom, relaxed, undid that and relaxed again, and kept any form that was over 0.04 eV lower with no O–O or metal–metal bond. A wider search can still find lower ones. A sputtered or ALD film isn't made so, and its structure may differ.", "definitions": "The gap is from the highest filled level to the lowest empty one. The former is a localised tail state, so it isn't a Tauc gap. An edge's zero is the electrostatic potential within 0.5 Å of the O nuclei, less the free atom's, as a mean. It depends on the PAW datasets, so only changes between films in one method mean anything. Those aren't band offsets, since the zero moves with O's neighbours, as a core level does. The mass is the mean of three at the conduction band's minimum, with no carriers. The ions' part is harmonic and at fixed strain, and one soft mode can raise it greatly, so a film's is its cells' median. A metal atom is bonded to each O within 2.65 Å for In, 2.4 for Ga and 2.5 for Zn. The number of atoms that a state is spread over is the inverse of the sum of their shares' squares. Bragg strength is the mean of the three largest |⟨exp(ik·r)⟩|², and crystal-like atoms are counted by Steinhardt's q₆, each for the more ordered of the cations and the anions. A cell that passed 0.35 or 25% was dropped.", "known_errors": "In one cell of InGaZnO₄, Γ alone gave gaps within 0.05 eV (1.1%) of this mesh's in r²SCAN, TASK, HSE06, PBE0, DD-RSH-CAM and G₀W₀, and finer meshes raised r²SCAN's ε∞ by 0.4%. G₀W₀'s gap there, at Γ, was 21% wider from HSE06 than from r²SCAN. Before any ageing, eight cells of InGaZnO₄ that were three times as large had mean gaps at Γ 11 ± 4% narrower in r²SCAN and 7 ± 2% in HSE06 than eight of this size (with standard errors). So the gap isn't converged in size, probably since a larger cell holds a deeper tail state. In r²SCAN those cells were 1.3 ± 0.8% denser, and their mean bonds 0.1 to 0.2% longer. For ten cells drawn at random across the films, r²SCAN in VASP (at 600 eV, with its own PAW datasets) gave gaps at Γ 1.2 to 2.7% narrower than our DFT code's, and pressures of 0.8 to 1.1 GPa, which our DFT code's stiffnesses turn into 0.8 to 1.2% more volume. With harder datasets, at 750 eV and Γ alone, one of them had −0.6 GPa.", "lab_check": "Against measured films, r²SCAN's densities of InGaZnO₄, In₂O₃ and Ga₂O₃ were 2.3% off and the peaks of six bond lengths 0.9% (root mean squares), within our bars of 5 and 2%. Ten measured gaps, of eight compositions from In:Ga:Zn 1:0:1 to Ga₂O₃, were compared with the nearest of ours. On average HSE06's were 21% too narrow, which misses our bar of 15%, r²SCAN's 56%, TASK's 25% and those of G₀W₀ on r²SCAN 6%, while HISS's were 8% too wide, DD-PBE0's 9% and DD-RSH-CAM's 34%. A measured gap is an extrapolated onset, which leaves out the tail states that set these. HSE06's changes with composition were off by 18% of the measured changes (0.14 eV), within our bar of 50%. With no bar set, for InGaZnO₄ and Ga₂O₃ the root of DD-PBE0's ε∞ was 3 to 5% under the refractive index at 620 to 980 nm, and that ε∞ with the ions' part was 1 and 10% over the static permittivity. The masses and edges weren't checked.", "cell": 4, "structure_in_r²SCAN": {"cube's_side_Å": 12.6413, "positions_Å": ["Ga 10.945 7.633 5.693", "Ga 10.733 4.482 4.797", "Ga 5.649 4.330 4.544", "Ga 11.760 9.001 8.268", "Ga 4.667 12.248 3.614", "Ga 4.115 7.149 10.215", "Ga 1.524 10.871 2.538", "Ga 8.139 7.502 7.242", "Ga 2.931 5.824 4.928", "Ga 0.001 4.889 11.904", "Ga 4.213 10.936 0.893", "Ga 0.644 4.121 3.123", "Ga 10.235 11.755 2.907", "Ga 10.186 5.158 7.511", "Ga 2.848 2.585 3.829", "Ga 2.992 5.146 7.953", "Ga 9.279 0.622 8.920", "Ga 8.903 5.266 11.775", "Ga 10.441 2.954 0.342", "Ga 0.471 3.690 9.123", "Ga 9.259 10.463 6.991", "Ga 6.345 8.997 11.506", "Ga 2.372 11.822 11.462", "Ga 11.540 9.316 1.071", "Ga 1.690 10.943 8.268", "Ga 10.860 5.837 1.927", "Ga 4.475 12.236 9.075", "Ga 8.026 4.372 2.072", "Ga 6.148 8.289 4.794", "Ga 5.310 3.016 1.696", "Ga 10.997 7.907 11.280", "Ga 4.793 1.389 11.771", "Ga 9.667 0.817 5.944", "Ga 2.069 12.261 5.444", "Ga 7.396 4.986 9.161", "Ga 7.069 1.760 4.293", "Zn 4.142 10.028 6.576", "Zn 12.585 1.364 4.517", "Zn 1.592 8.151 6.216", "Zn 0.281 5.802 7.077", "Zn 12.249 0.276 1.227", "Zn 1.794 8.746 12.412", "Zn 12.357 1.019 7.730", "Zn 7.639 11.454 4.399", "Zn 2.527 1.885 7.234", "Zn 7.209 12.168 11.011", "Zn 2.631 1.231 1.387", "Zn 9.395 10.252 10.076", "Zn 11.679 0.714 10.927", "Zn 12.267 10.662 10.870", "Zn 12.204 9.996 4.448", "Zn 7.236 10.850 1.557", "Zn 7.555 2.651 11.157", "Zn 10.157 2.194 3.142", "Zn 9.697 11.280 12.547", "Zn 7.650 0.979 1.244", "Zn 2.707 6.329 0.045", "Zn 3.503 8.354 2.799", "Zn 8.974 8.976 3.547", "Zn 5.285 0.024 6.463", "Zn 8.886 7.829 0.504", "Zn 5.406 6.677 7.048", "Zn 10.416 3.257 9.789", "Zn 3.320 3.863 11.626", "Zn 4.872 2.801 8.665", "Zn 6.438 9.704 8.753", "Zn 8.440 5.949 4.626", "Zn 6.048 5.665 12.361", "Zn 0.982 6.945 9.763", "Zn 0.828 7.520 3.029", "Zn 7.791 3.128 6.899", "Zn 6.292 8.246 1.631", "O 11.825 4.425 7.958", "O 2.448 7.456 4.224", "O 9.898 6.970 7.279", "O 8.900 5.613 0.976", "O 4.176 2.611 10.487", "O 6.620 3.534 8.409", "O 7.210 4.832 3.678", "O 9.854 4.905 3.229", "O 3.543 3.537 7.420", "O 5.405 0.009 10.549", "O 8.970 11.769 5.759", "O 2.857 11.538 9.619", "O 0.136 10.379 8.980", "O 1.356 12.358 1.520", "O 9.431 3.476 11.529", "O 6.372 4.424 1.142", "O 2.859 10.309 12.366", "O 1.467 2.594 2.498", "O 6.370 2.915 5.534", "O 3.295 10.350 2.525", "O 6.193 0.141 4.775", "O 10.821 7.608 1.488", "O 11.292 1.413 0.064", "O 0.334 9.406 2.389", "O 9.447 6.880 11.312", "O 10.802 9.425 6.722", "O 7.428 10.170 10.492", "O 9.214 4.540 8.942", "O 8.900 1.787 4.560", "O 1.757 4.711 12.344", "O 10.015 9.276 12.340", "O 3.850 11.673 5.277", "O 0.971 11.362 4.291", "O 2.435 7.628 10.833", "O 2.330 9.713 7.061", "O 2.128 6.150 6.600", "O 6.822 7.483 12.515", "O 6.438 1.852 12.499", "O 1.901 1.523 5.218", "O 12.181 3.560 10.694", "O 7.339 9.621 4.525", "O 8.152 1.059 10.248", "O 5.311 8.550 10.056", "O 2.358 7.632 1.339", "O 4.301 5.815 11.589", "O 12.553 9.127 12.087", "O 4.990 8.423 6.199", "O 8.446 12.162 2.747", "O 7.027 6.568 8.366", "O 11.619 5.807 5.665", "O 7.933 9.281 7.560", "O 12.616 8.245 5.083", "O 11.456 4.486 0.666", "O 1.635 5.107 9.207", "O 9.641 7.451 4.449", "O 10.586 11.665 10.904", "O 7.242 4.762 11.002", "O 0.266 7.578 8.030", "O 10.657 8.817 9.696", "O 9.296 4.375 6.037", "O 11.070 11.189 1.308", "O 4.336 0.980 7.818", "O 2.043 4.313 4.373", "O 7.162 6.965 5.726", "O 6.623 1.989 2.561", "O 9.345 11.479 8.511", "O 7.964 12.024 0.145", "O 10.969 1.422 9.228", "O 4.680 5.573 5.462", "O 4.239 6.297 8.592", "O 1.454 12.420 7.178", "O 1.056 2.151 8.440", "O 5.323 11.081 7.853", "O 8.061 9.075 1.843", "O 12.281 6.529 11.133", "O 3.642 0.068 12.569", "O 5.638 9.817 0.366", "O 8.803 1.547 7.380", "O 12.629 5.772 2.717", "O 5.335 7.865 3.181", "O 11.324 0.631 3.086", "O 3.596 0.980 3.134", "O 0.653 12.307 11.297", "O 5.515 11.719 2.100", "O 10.429 10.254 3.878", "O 3.911 2.618 0.560", "O 11.824 3.198 4.037", "O 4.452 3.562 3.340", "O 11.480 0.887 6.061", "O 9.074 2.743 1.619"], "greatest_shear_stress_from_being_held_cubic_GPa": 1.0}, "network_in_r²SCAN": {"percent_of_atoms_by_their_number_of_bonds": {"Ga": {"4": 78, "5": 22}, "Zn": {"4": 75, "5": 22, "6": 3}, "O": {"3": 60, "4": 40}}, "bonds'_quartiles_Å": {"Ga–O": [1.837, 1.86, 1.899], "Zn–O": [1.941, 1.986, 2.08]}, "percent_of_linked_polyhedra_that_share": {"a corner": 88, "an edge": 12, "a face": 0}, "radius_of_a_cell's_widest_void_to_the_nuclei_Å": 2.6, "Bragg_strength": 0.3, "percent_of_crystal-like_atoms": 3, "mean_Bader_charges_e": {"Ga": 1.95, "Zn": 1.33, "O": -1.31}}, "edge_states_in_HSE06": {"highest_filled": {"atoms_that_it_is_spread_over": 10, "percent_on": {"Ga": 1, "Zn": 17, "O": 82}}, "lowest_empty": {"atoms_that_it_is_spread_over": 152, "percent_on": {"Ga": 23, "Zn": 27, "O": 50}}}, "warnings_on_these_values": ["permittivities: soft_polar_mode"], "values": {"gap, in eV": {"r²SCAN": 1.6, "TASK": 2.71, "HSE06": 2.83, "HISS": 3.76, "DD-PBE0": 4.1, "DD-RSH-CAM": 4.94, "G₀W₀ on r²SCAN": 3.49}, "valence edge against a reference at the O atoms, in eV": {"r²SCAN": -9.83, "TASK": -10.31, "HSE06": -10.7, "HISS": -11.71, "DD-PBE0": -11.53, "DD-RSH-CAM": -12.38}, "conduction edge against a reference at the O atoms, in eV": {"r²SCAN": -8.23, "TASK": -7.6, "HSE06": -7.87, "HISS": -7.95, "DD-PBE0": -7.43, "DD-RSH-CAM": -7.44}, "electron's effective mass, in m₀": {"r²SCAN": 0.27, "TASK": 0.325, "HSE06": 0.294}, "optical permittivity ε∞": {"r²SCAN": 3.67, "DD-PBE0": 3.28}, "ions' part of the static permittivity": {"r²SCAN": 8.8}, "density, in g/cm³": {"r²SCAN": 5.18}, "mean Ga–O bond, in Å": {"r²SCAN": 1.879}, "mean Zn–O bond, in Å": {"r²SCAN": 2.019}, "mean number of bonds of Ga": {"r²SCAN": 4.22}, "mean number of bonds of Zn": {"r²SCAN": 4.28}, "mean number of bonds of O": {"r²SCAN": 3.4}}, "ageing_in_r²SCAN": {"trials": 344, "of_which_lowered_the_cell": 1, "lower_forms_taken": 1, "each_cell's_fall_in_energy_eV": [0.44], "like_trials_afterwards_at_random_sites": 24, "falls_of_over_0.04_eV_in_those": []}, "note_on_the_runs": "A run of the ageing, or of its test, holds dozens to hundreds of relaxations, of which only the longest gives the steps and atoms below. A figure in a warning there is one run's.", "run_times": ["anneals by molecular dynamics, and relaxations with a learned potential, and not DFT, 7 runs (162 atoms): 119 to 1,100 s each on one shared H100.", "r²SCAN relaxation of the atoms and the volume, in our DFT code (162 atoms): 31 s on 16 vCPUs (AMD EPYC).", "r²SCAN relaxations that age the cell, in our DFT code (163 atoms): 1,081 s on one H200.", "r²SCAN relaxation of the atoms and the volume, in our DFT code (162 atoms): 13 s on one H200.", "permittivities by perturbation theory, in r²SCAN and then DD-PBE0, in our DFT code (162 atoms): 156 s on one H200.", "single points in r²SCAN, TASK, HSE06, HISS, DD-PBE0, DD-RSH-CAM, with the search for lower states, in our DFT code (162 atoms): 167 s on one H200.", "G₀W₀ on r²SCAN, in our DFT code (162 atoms): 38 s on one H200.", "effective masses by perturbation theory, in r²SCAN, TASK and HSE06, in our DFT code (162 atoms): 35 s on one H200.", "r²SCAN relaxations that test the cell's ageing, in our DFT code (161 atoms): 80 s on one H200."]}